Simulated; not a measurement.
{"formula": "Rh5Ir4Pt", "space_group": "P4/mmm", "property": "optical response and colour of a metal", "method": {"name": "r²SCAN", "program": "dft", "known_error": "In our tests on 21 metals, its reflectance near 633 nm missed the measured one by 4 percentage points in the median, but by 19 to 28 in copper, TiN and AuAl₂, and in an earlier test by 38 in VN."}, "notes": ["The spectrum is that of independent particles, without local fields or spin–orbit coupling. The free electrons' damping isn't calculated, but taken as 0.1 eV. The transitions between bands are smeared by 0.1 eV, and their lifetimes, which would smooth peaks and dips, are left out.", "A reflectance is a flat surface's at normal incidence, and the colour is that of its mirror reflection in daylight. They and ε are means over polarisations. The film is free-standing and has that mean ε, and the sunlight is AM1.5G. The sphere is far smaller than the wavelength, and a value for a range is a mean over photon energy.", "The lowest plasmon is taken as the first energy at which ε₁ rises through zero with an ε₂ under 2, or under 5 if that zero is sharp."], "values": {"unscreened_plasma_energy_of_free_electrons_eV": 7.97, "least_unscreened_plasma_energy_over_polarisations_eV": 6.66, "polarisation_of_plasmon_and_onset": "across c", "lowest_plasmon_eV": null, "interband_onset_eV": null, "reflectance_percent": {"450 nm": 77, "550 nm": 79, "633 nm": 79, "650 nm": 79}, "permittivity_at_633_nm": {"ε1": -32, "ε2": 37}, "interband_ε2": {"0.5 eV": 192, "0.75 eV": 84, "1 eV": 58, "1.25 eV": 47, "1.5 eV": 41, "2 eV": 35, "3 eV": 16, "5 eV": 4.0}, "plasmonic_quality_−ε1/ε2_at_633_nm": 0.85, "colour_CIELAB": {"L*": 91, "a*": -1, "b*": 2, "C*": 2}, "sunlight_absorbed_by_an_opaque_piece_percent": 18, "daylight_through_a_10_nm_film_percent": 9, "width_of_hyperbolic_range_eV": 0.0, "absorption_of_a_small_sphere_in_water_um2_per_um3": {"400 to 700 nm": 6.6, "700 to 1350 nm": 1.6}, "mean_interband_ε2_from_800_to_2500_nm": 72}, "structure": {"cell": {"a": 2.704, "c": 19.224}, "sites": [["Rh", "1a", 0, 0, 0], ["Rh", "2g", 0, 0, 0.1989], ["Rh", "2g", 0, 0, 0.3954], ["Ir", "2h", 0.5, 0.5, 0.0992], ["Ir", "2h", 0.5, 0.5, 0.2989], ["Pt", "1d", 0.5, 0.5, 0.5]], "relaxed_in": "r²SCAN", "starting_structure": "a calculated one from the Alexandria database"}, "ground_state": {"method": "r²SCAN", "program": "dft", "energy_above_hull_meV_per_atom": 9, "magnetic_order": "none"}, "notes_on_the_results": {"notes": ["The free electrons' plasma energy is 7.97 eV (8.5 across c and 6.7 along c). The plasmon is given for light polarised across c, where the crystal conducts best. That polarisation's ε₁ first rises through zero at 8.95 eV, but with an ε₂ of 2.4 that is too damped to count as a plasmon. With such a loss a zero counts only if its width is under a fifth of its energy, and this one's width is 3.49 eV. That polarisation has no plasmon up to 24 eV.", "For light polarised across c, the ε₂ of the transitions between bands is already over 1 at 0.3 eV, the lowest energy that is looked at, so no onset is given.", "The absorption of a small sphere of it in water has no strong, clear peak between 0.5 and 5 eV, but rises to 69 μm² per μm³ by 5 eV. The sphere's plasmon needs ε₁ near −3.5 and a small ε₂."]}, "run_times": {"this_property": ["r²SCAN single point with independent-particle optics (10 atoms, 484 k-points, 242-point k-mesh for the optics, 185 bands, k·p interpolation between the k-points): 3.0 min on 4 vCPUs (AMD EPYC)."]}}